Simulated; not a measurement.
{"formula": "RbGeI3", "space_group": "Pnma", "property": "refractive index and optical absorption", "method": {"name": "r²SCAN+rVV10 by independent particles, moved to HSE06's gap, without excitons, local fields, phonons or spin–orbit coupling", "program": "dft", "known_error": "In our tests on 54 crystals with direct gaps over 1.2 eV, it missed the refractive index measured below the gap by 3% on average, while Abbe numbers were about a quarter too high, and absorption near the edge was often only half the measured."}, "notes": ["If p, d or f levels of I form a band edge, spin–orbit coupling mixes them, which can shrink the spread between polarisations.", "The onsets share the error of HSE06's gap. In our tests on 31 oxides and halides of Zn, Cd, Ga, In, Ge, Sn or Sb, HSE06's gap was nearly always narrower than the measured one, by 0.55 eV on average.", "If this is a halide perovskite, its gap with the coupling is far too narrow: in our tests by 0.5 eV with germanium, and in static cubic cells by 1.1 to 2.1 with tin and 1.5 with lead.", "Coordinates of k are in the reciprocal axes of the conventional cell.", "The remaining notes are on the crystal's structure and ground state.", "The gap of a halide in r²SCAN+rVV10 is typically 25 to 35% too narrow, by our tests.", "With spin–orbit coupling a gap in r²SCAN+rVV10 is usually too narrow, so it needn't be nearer the real one than the gap without."], "caution": "Some of these results are doubtful; see the notes after them.", "structure": {"cell": {"a": 10.19, "b": 4.445, "c": 16.781}, "sites": [["Rb", "4c", 0.0767, 0.25, 0.1705], ["Ge", "4c", 0.3412, 0.25, 0.9385], ["I", "4c", 0.2098, 0.25, 0.7898], ["I", "4c", 0.3324, 0.25, 0.5014], ["I", "4c", 0.4751, 0.25, 0.1122]], "relaxed_in": "r²SCAN+rVV10", "starting_structure": "a calculated one from the Materials Cloud three-dimensional crystals database, as copied in the data set Massive Atomic Diversity"}, "values": {"refractive_index_at_long_wavelengths": 2.37, "electronic_permittivity": 5.63, "refractive_index_at_589_nm": 2.58, "refractive_index_at_589_nm_by_polarisation": {"along a": 2.55, "along b": 2.67, "along c": 2.51}, "birefringence_at_long_wavelengths": 0.105, "birefringence_at_589_nm": 0.161, "abbe_number": 8.1, "onset_of_direct_absorption_at_1_per_μm_eV": 2.88, "onset_above_band_gap_eV": 0.14, "onset_of_direct_absorption_at_10_per_μm_eV": 3.39, "direct_absorption_at_589_nm_per_μm": 0, "efficiency_of_an_ideal_solar_cell_0.5_μm_thick_by_direct_absorption_percent": 5.6}, "ground_state": {"method": "r²SCAN+rVV10", "program": "dft", "energy_above_hull_meV_per_atom": 0, "magnetic_order": "none"}, "notes_on_the_results": {"notes": ["Every transition is moved up by 0.44 eV, which makes the least direct gap 2.85 eV, as in HSE06. The band gap in HSE06 is 2.73 eV, and without phonons nothing is absorbed between the two.", "The transition across r²SCAN+rVV10's least direct gap, at a point near k = (0.39, 0, 0), is allowed: its Kane energy 2|p|²/m is 1.11 eV, as a mean over polarisations (2.7 along a, 0.00 along b and 0.64 along c). That is summed over the 2 transitions within about 0.03 eV of the lowest.", "Some polarisation reaches 1 per μm at 2.85 eV, and at 3.08 eV all of them do, a spread of 0.23 eV. By axis, it is first reached at 2.85 eV along a, 3.08 eV along b and 2.93 eV along c.", "Up to 10 eV, the mean ε₂, smoothed by 0.1 eV, has peaks of 11 at 4.1 eV, 11 at 4.9 eV and 4.7 at 8.3 eV.", "Sunlight (AM1.5G) offers 3.7 mA/cm² above the band gap of 2.73 eV, of which a film 500 nm thick on a mirror, with no reflection at its front, absorbs 2.5 by direct transitions. With only the radiative loss of a perfect absorber with that gap, a film's efficiency would be 5.6%.", "Spin–orbit coupling, which is left out, narrows the least direct gap by 0.16 eV, and may move the onsets by as much. The Abbe number would be lower, with the edge so near to blue light.", "The remaining notes are on the crystal's structure and ground state.", "The ground state's band edges weren't searched for again with spin–orbit coupling, so its gap with that may be too wide."]}, "run_times": {"this_property": ["HSE06 single point with band energies (20 atoms, 18 k-points, bands at 8 k-points): 46 s on 32 vCPUs (AMD EPYC).", "r²SCAN+rVV10 single point with independent-particle optics (20 atoms, 30 k-points, 276 bands, k·p interpolation between the k-points): 3.7 min on 4 vCPUs (AMD EPYC).", "r²SCAN+rVV10 single point with independent-particle optics (20 atoms, 30 k-points, 1 k-point for the optics, 42 empty bands): 1.8 min on 4 vCPUs (AMD EPYC).", "Together these used 46 vCPU-minutes."]}}